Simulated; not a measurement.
{"formula": "Ba2Pt4SnBi3", "space_group": "P-4m2", "property": "plasma frequency and Fermi velocity", "method": {"name": "r²SCAN+rVV10", "program": "The DFT code and BoltzTraP2 26.3.1", "known_error": "In our tests on 28 metals, its plasma frequencies missed the measured ones by 13% in the median and were mostly too high, most of all in the magnets Fe and FeSn, at 1.7 and 2.6 times the measured."}, "notes": ["BoltzTraP2 interpolated the bands from 544 irreducible k-points. The sums over the Fermi surface are at 300 K, without spin–orbit coupling. The plasma frequency is Drude's, unscreened. All electrons are taken to have one mean free path λ, which isn't calculated. Correlations that make electrons heavier are left out."], "structure": {"cell": {"a": 4.879, "c": 10.719}, "sites": [["Ba", "2g", 0, 0.5, 0.2438], ["Pt", "1a", 0, 0, 0], ["Pt", "1b", 0.5, 0.5, 0], ["Pt", "2g", 0, 0.5, 0.6172], ["Sn", "1c", 0.5, 0.5, 0.5], ["Bi", "1d", 0, 0, 0.5], ["Bi", "2g", 0, 0.5, 0.8761]], "relaxed_in": "r²SCAN+rVV10", "starting_structure": "a calculated one from the Alexandria database"}, "values": {"plasma_frequency_eV": 3.95, "rms_fermi_velocity_1e5_m_per_s": 5.2, "resistivity_times_mean_free_path_1e-16_ohm_m2": 17.6, "lowest_plasma_frequency_eV": 2.3, "highest_plasma_frequency_eV": 4.56, "resistivity_times_mean_free_path_along_best_axis_1e-16_ohm_m2": 13.8, "resistivity_times_mean_free_path_along_worst_axis_1e-16_ohm_m2": 38.8}, "ground_state": {"method": "r²SCAN+rVV10", "program": "dft", "energy_above_hull_meV_per_atom": 34, "magnetic_order": "none"}, "notes_on_the_results": {"notes": ["The plasma frequency is 4.56 eV in the ab plane and 2.30 along c, with a root mean square of 3.95. On their own k-mesh, these sums have 0.56 states per eV and atom at the Fermi level.", "The resistivity times λ is 13.8 × 10⁻¹⁶ Ω m² in the ab plane and 38.8 along c, with a harmonic mean of 17.6."]}, "run_times": {"this_property": ["r²SCAN+rVV10 single point with band energies, 7 runs (10 atoms, 192 k-points): from 10 s (bands at 40 k-points) to 41 s (bands at 320 k-points) on 16 vCPUs (AMD EPYC), summing to 3.3 min.", "BoltzTraP2, band interpolation and Boltzmann transport, 4 runs (10 atoms): from 5 s (5 bands, 40 irreducible k-points) to 8 s (6 bands, 544 irreducible k-points) on 4 vCPUs (AMD EPYC), summing to 24 s.", "Together these used 55 vCPU-minutes."]}}